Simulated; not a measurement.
{"formula": "Mn0.5Sc0.5Pd", "space_group": "P4/mmm", "property": "random alloy", "of": {"alloy": "Mn1-xScxPd", "x": 0.5}, "method": {"name": "r²SCAN on a special quasirandom cell of 64 atoms, at 0 K and without the entropy of mixing", "program": "The DFT code, and icet 4.0 for the arrangement", "known_error": "We have no test on such alloys, and in our tests on eight alloys of two metals, the mixing energy missed the measured or fitted one by 17 meV per atom on average, and by 48 in Cu–Au."}, "notes": ["The cell's spins were started in the antiferromagnetic order that was found for MnPd. No other start was tried, so a lower state may exist, and a real alloy's spins may be disordered. The mixing energy is taken from each end member's own lowest state, which for ScPd has no moments.", "In our tests on metals, r²SCAN made strong magnets' moments 14% too large on average, and gave moments to many that have no magnetic order, which can also shift a mixing energy.", "The distances are means over each shared site's 14 nearest atoms."], "values": {"mixing_energy_meV_per_atom": 40.8, "interaction_parameter_eV_per_shared_site": 0.326, "formation_energy_eV_per_atom": -0.685, "net_spin_moment_μB_per_atom": null, "mean_sizes_of_spin_moments_in_atomic_spheres_μB": {"Mn": 4.21, "Sc": 0.07}, "density_g_per_cm3": 7.92, "volume_Å3_per_atom": 16.4, "volume_above_vegards_law_percent": 0.6, "mean_nearest_neighbour_distances_Å": {"Mn–Mn": 3.18, "Mn–Sc": 3.17, "Mn–Pd": 2.78, "Sc–Sc": 3.3, "Sc–Pd": 2.78}}, "structure": {"cell": {"a": 3.159, "c": 3.289}, "sites": [[{"Mn": 0.5, "Sc": 0.5}, "1a", 0, 0, 0], ["Pd", "1d", 0.5, 0.5, 0.5]], "relaxed_in": "r²SCAN", "starting_structure": "one between the relaxed MnPd and ScPd, both begun in the structure of MnPd, which is a calculated one from the Materials Project"}, "ground_state": {"method": "r²SCAN", "program": "dft", "energy_above_hull_meV_per_atom": 41}, "notes_on_the_results": {"notes": ["ScPd relaxes far from this structure, into space group Pm-3m, and the mixing energy and Vegard's law are taken from that form.", "The mixing energy takes the end members on the cell's own k-points, and would be 40.7 meV per atom with them on their usual meshes. In our tests on small cells of metals, the k-points left errors of up to 4 meV per atom in the mixing energy.", "The structure is the supercell's average, in MnPd's symmetry, and the atoms lie up to 0.28 Å from its sites. A learned potential took the relaxation's first steps, and DFT finished it.", "The formation energy is relative to antiferromagnetic δ-Mn (lower in r²SCAN than its usual form), hcp Sc (ferromagnetic in r²SCAN, unlike the real metal; the moments lower that metal by about 40 meV per Sc atom) and fcc Pd (ferromagnetic in r²SCAN, unlike the real metal; the moments lower that metal by about 10 meV per Pd atom).", "The cell's net moment of 0.01 μB per atom doesn't count as a value, since it may depend on this one arrangement, and on how its spins were started."]}, "run_times": {"this_property": ["r²SCAN single point, 9 runs (spin-polarised): from 3 s (4 atoms, 144 k-points) to 11 s (4 atoms, 1,728 k-points, light settings) on 4 vCPUs (AMD EPYC), summing to 62 s.", "r²SCAN single point (8 atoms, 864 k-points, spin-polarised, light settings): 8 s on 16 vCPUs (AMD EPYC).", "r²SCAN relaxation, 6 runs (spin-polarised): from 9 s (4 atoms, 576 k-points, 7 steps) to 28 s (4 atoms, 588 k-points, 11 steps) on 4 vCPUs (AMD EPYC), summing to 96 s.", "r²SCAN relaxation, 3 runs (4 atoms, spin-polarised, 5 steps): from 8 s (15×15×15 k-mesh) to 22 s (3,528 k-points) on 16 vCPUs (AMD EPYC), summing to 45 s.", "r²SCAN single point (2 atoms, 2,916 k-points, spin-polarised, light settings): 5 s on 4 vCPUs (AMD EPYC).", "r²SCAN single point with band energies (4 atoms, 3,528 k-points, bands at 328 k-points, spin-polarised): 10 s on 16 vCPUs (AMD EPYC).", "The learned potential PET-MAD, first guess at the structure, which DFT may not use (4 atoms): 11 s on 4 vCPUs (AMD EPYC).", "r²SCAN single point, 15 runs: from 4 s (4 atoms, 175 k-points, spin-polarised) to 1.7 min (4 atoms, 1,536 k-points, spin-polarised) on 4 vCPUs, summing to 3.5 min.", "r²SCAN single point (64 atoms, 96 k-points, spin-polarised): 7.8 min on 16 vCPUs (AMD EPYC).", "r²SCAN relaxation, 3 runs (4 atoms): from 6 s (504 k-points, 4 steps) to 7 s (192 k-points, 6 steps) on 4 vCPUs (AMD EPYC), summing to 19 s.", "r²SCAN relaxation, 2 runs: 11 s (4 atoms, 2,744 k-points, 6 steps) and 9.6 min (64 atoms, 48 k-points, spin-polarised, 5 steps) on 16 vCPUs (AMD EPYC).", "r²SCAN single point with band energies (2 atoms, 1,372 k-points, bands at 204 k-points): 4 s on 4 vCPUs (AMD EPYC).", "The learned potential PET-OMat, relaxations of the shaken end members, with the choice of their supercell (64 atoms): 21 s on 4 vCPUs (AMD EPYC).", "icet and the learned potential PET-OMat, search for a special quasirandom structure, and its relaxation to start DFT from (64 atoms): 52 s on 4 vCPUs (AMD EPYC).", "r²SCAN relaxation, unconverged (64 atoms, 48 k-points, spin-polarised, 6 steps): 11 min on 16 vCPUs (AMD EPYC).", "Together these used 8.4 vCPU-hours.", "Its runs, timed or not, include those on its pure end members."]}}